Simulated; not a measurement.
{"formula": "InSbTe3", "space_group": "P2_1/m", "property": "Seebeck coefficient against doping and temperature", "of": {"carriers": "holes"}, "method": {"name": "Boltzmann equation at a constant relaxation time, on r²SCAN's bands with spin–orbit coupling and without rVV10", "program": "The DFT code and BoltzTraP2 26.3.1", "known_error": "In our tests on six undoped semimetals at 300 K, it had the wrong sign in four, and missed the measured coefficients by 9 to 177 μV/K. In later tests with the DFT code on ScAs and WSi₂, whose bands overlap by over 1 eV, it had the right signs, and missed their small coefficients by up to 7 μV/K. Our only test on a doped crystal whose bands overlap by over 0.1 eV in r²SCAN was Cu₃SbSe₄, which is really a semiconductor, and there it missed measured coefficients by up to 340 μV/K. Our checks add no k-points between the lines that a note describes, so a value can occasionally be off by several times what they show, above all where many bands cross near an edge, as in a supercell."}, "notes": ["Each mass is that of one parabolic band with as many holes and the same conductivity or Seebeck coefficient. Those are of the holes alone, and count the undoped crystal's own among them.", "The values without an axis are for grains of all orientations side by side. In so low a symmetry the axes are the conductivity's principal ones, which are found anew at each doping and temperature.", "While one sign of carrier conducts, the coefficient depends on how the relaxation time changes with energy, and not on its length. The second set of values has scattering in proportion to the density of states, which in doped crystals missed measurements by more, nearly always falling short, and sometimes had the wrong sign. Among undoped semimetals it had the measured sign in CoSi, NbP, NbAs, TaAs and ScAs, but on r²SCAN's bands not in Fe₂VAl.", "Doping only moves the Fermi level in the static crystal's bands, which is crude at 10²¹ per cm³. Phonon drag and polarons are left out, and whether the crystal can be so doped or so heated isn't calculated."], "caution": "Some of these results are doubtful; see the notes after them.", "values": {"net_doping_per_cm3": [1e+18, 1e+19, 1e+20, 1e+21], "seebeck_coefficient_microvolt_per_K": {"300 K": [1, 6, 40, 42], "600 K": [-28, -25, 11, 64], "900 K": [-49, -47, -25, 68]}, "seebeck_coefficient_with_scattering_by_density_of_states_microvolt_per_K": {"300 K": [-37, -35, -19, 21], "600 K": [-63, -62, -56, 18], "900 K": [-66, -66, -64, 0]}, "seebeck_coefficient_by_axis_microvolt_per_K": {"best conducting": {"300 K": [2, 8, 44, 34], "600 K": [-30, -26, 9, 76], "900 K": [-40, -37, -16, 77]}, "second": {"300 K": [-7, -3, 33, 52], "600 K": [-42, -38, 5, 56], "900 K": [-73, -71, -47, 60]}, "third": {"300 K": [17, 20, 47, 36], "600 K": [1, 4, 26, 58], "900 K": [-23, -21, -3, 63]}}, "conductivity_over_relaxation_time_1e18_per_ohm_m_s": {"300 K": [12, 12, 13, 40], "600 K": [18, 18, 18, 38], "900 K": [27, 26, 26, 37]}, "conductivity_over_relaxation_time_by_axis_1e18_per_ohm_m_s": {"best conducting": {"300 K": [14, 15, 17, 47], "600 K": [22, 22, 21, 46], "900 K": [31, 31, 30, 46]}, "second": {"300 K": [14, 14, 15, 47], "600 K": [22, 21, 21, 43], "900 K": [31, 31, 29, 40]}, "third": {"300 K": [6.5, 6.6, 7.6, 25], "600 K": [11, 11, 12, 24], "900 K": [18, 18, 17, 24]}}, "undoped_seebeck_coefficient_microvolt_per_K": {"300 K": 1, "600 K": -29, "900 K": -49}, "undoped_seebeck_coefficient_with_scattering_by_density_of_states_microvolt_per_K": {"300 K": -37, "600 K": -63, "900 K": -66}, "undoped_seebeck_coefficient_by_axis_microvolt_per_K": {"best conducting": {"300 K": 2, "600 K": -30, "900 K": -40}, "second": {"300 K": -8, "600 K": -42, "900 K": -73}, "third": {"300 K": 17, "600 K": 0, "900 K": -23}}, "undoped_conductivity_over_relaxation_time_1e18_per_ohm_m_s": {"300 K": 12, "600 K": 18, "900 K": 27}, "undoped_conductivity_over_relaxation_time_by_axis_1e18_per_ohm_m_s": {"best conducting": {"300 K": 14, "600 K": 22, "900 K": 32}, "second": {"300 K": 14, "600 K": 22, "900 K": 31}, "third": {"300 K": 6.5, "600 K": 11, "900 K": 18}}, "undoped_carriers_of_each_sign_per_cm3": {"300 K": 6.4e+19, "600 K": 1.2e+20, "900 K": 2e+20}, "fermi_level_below_the_valence_band_top_eV": {"300 K": [0.04, 0.05, 0.08, 0.22], "600 K": [0.03, 0.03, 0.06, 0.21], "900 K": [0.01, 0.01, 0.04, 0.2]}, "conductivity_mass_in_electron_masses": {"300 K": [0.38, 0.39, 0.42, 0.71], "600 K": [0.52, 0.52, 0.54, 0.77], "900 K": [0.65, 0.65, 0.67, 0.85]}, "seebeck_mass_in_electron_masses": {"300 K": [1.0, 1.0, 1.1, 1.4], "600 K": [1.2, 1.2, 1.3, 1.3], "900 K": [1.3, 1.3, 1.3, 1.2]}, "highest_power_factor_over_relaxation_time_1e10_W_per_m_K2_s": {"300 K": 8.9, "600 K": 16, "900 K": 17}, "doping_at_that_power_factor_per_cm3": {"300 K": 6e+20, "600 K": 8e+20, "900 K": 1e+21}, "seebeck_coefficient_at_that_power_factor_microvolt_per_K": {"300 K": 57, "600 K": 71, "900 K": 68}, "overlap_of_these_bands_eV": 0.18}, "structure": {"cell": {"a": 7.307, "b": 4.265, "c": 10.374, "beta": 89.34}, "sites": [["In", "2e", 0.0833, 0.25, 0.1871], ["Sb", "2e", 0.4122, 0.25, 0.8083], ["Te", "2e", 0.0808, 0.25, 0.6554], ["Te", "2e", 0.4186, 0.25, 0.3479], ["Te", "2e", 0.7631, 0.25, -0.0044]], "relaxed_in": "r²SCAN+rVV10", "starting_structure": "a calculated one from the Alexandria database"}, "ground_state": {"method": "r²SCAN+rVV10", "program": "dft", "energy_above_hull_meV_per_atom": 13, "magnetic_order": "none"}, "notes_on_the_results": {"notes": ["The undoped crystal's own electrons and holes change the coefficient by 10 μV/K or more up to 10²⁰ per cm³ at 300 K, up to 10²¹ at 600 K and up to 10²¹ at 900 K, and the second set's often at heavier doping and lower temperature too. Those values, of which some even have their sign reversed, hang on the overlap, and on giving electrons and holes the same relaxation time. r²SCAN can close a real gap.", "The bands have an overlap of 0.18 eV, against an overlap of 0.16 eV without spin–orbit coupling. A narrow gap or an overlap can change much with the method, and these results with it.", "Within 0.3 eV of their top, the valence bands have maxima at a point near k = (0.44, 0.1, 0.06) (4 valleys) and at a point near k = (0.08, 0.19, 0.36) (4 valleys, 0.12 eV lower). Here k is in the reciprocal axes of the conventional cell. Valleys with a barrier of under 15 meV between them count as one. Where two bands cross, the interpolation can make the crossing look like a valley.", "The sums count the calculated bands' states within 1.2 eV of the band edges, with BoltzTraP2's limit on the Fermi function's argument (fd._FD_XMAX) set to 60. For the second set, our script finds the mean squared velocity at each energy in bins of 0.005 meV, on up to eight randomly shifted k-meshes.", "BoltzTraP2 interpolated the bands from 2,187 k-points that symmetry leaves distinct, and misses further points near the edges by about 1 meV. The crystal's lattice planes lie up to 10.4 Å apart, so each k-point near a band edge was put on a line of 12 across the zone, at right angles to those planes. As a check, the sums were repeated with lines of half as many, and with a Fourier series that is smoother from one line to the next, and on a coarser mesh of the interpolated bands, each time with other random shifts. That changes the given tables of Seebeck coefficients and conductivities by 1% or less, with a coefficient's size taken as at least 86 μV/K and at most 500.", "If the real crystal has a gap, even HSE06 may leave it too narrow or closed, since the structure was relaxed without one, which can move the bonds that set it.", "The undoped values hang on the overlap, and the coefficient above all on the assumption that electrons and holes have the same relaxation time. At 300 K the two sets disagree even in its sign, so the bands alone don't settle it.", "The highest power factor is sought among the dopings of 10¹⁷ to 10²¹ per cm³ that give the coefficient the carriers' own sign, and leave the Fermi level within 0.5 eV of the overlap. At 900 K it is still rising at one of those limits. At 300, 600 and 900 K its coefficient is under 100 μV/K in size, so the carriers' own conduction of heat would leave a poor thermoelectric.", "The remaining notes are on the crystal's structure and ground state.", "The crystal's relaxation moved far from the starting structure.", "The ground state's bands, in r²SCAN+rVV10, touch or overlap only slightly, and that functional can close a real gap."]}, "run_times": {"this_property": ["r²SCAN single point, 2 runs (10 atoms): 8 s (36 k-points) and 20 s (120 k-points) on 4 vCPUs (AMD EPYC).", "r²SCAN single point (10 atoms, 280 k-points): 7 s on 16 vCPUs (AMD EPYC).", "r²SCAN single point with band energies, 3 runs (10 atoms, 144 k-points): from 10 s (bands at 19 k-points) to 17 s (bands at 222 k-points) on 16 vCPUs (AMD EPYC), summing to 38 s.", "r²SCAN+SOC single point with band energies, 6 runs (10 atoms, 168 k-points): from 32 s (bands at 39 k-points) to 81 s (bands at 131 k-points) on 16 vCPUs (AMD EPYC), summing to 6.8 min.", "r²SCAN+SOC single point with band energies, 6 runs (10 atoms, 168 k-points): from 2.0 min to 6.1 min (both of those: bands at 240 k-points) on 16 vCPUs (Intel Xeon), summing to 22 min.", "BoltzTraP2, band interpolation and Boltzmann transport, 4 runs (10 atoms, 9 bands): from 51 s to 2.1 min (both of those: 2,187 irreducible k-points) on 4 vCPUs (AMD EPYC), summing to 5.8 min.", "BoltzTraP2, band interpolation and search for valleys (10 atoms, 9 bands, 756 irreducible k-points): 14 s on 4 vCPUs (AMD EPYC).", "Together these used 8.2 vCPU-hours."]}}